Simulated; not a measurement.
{"formula": "ZrS2", "space_group": "P-3m1", "property": "the gap's shift by zero-point motion and by warming, and its slope", "method": {"name": "the gap with temperature, starting from the crystal as relaxed in r²SCAN+rVV10", "program": "VASP 6.6.1; our DFT code; the learned potential PET-OMAD", "settings": {"functional": "r2SCAN"}, "run_in": "r²SCAN", "in_general": "Second-order perturbation theory (Allen, Heine and Cardona, non-adiabatic) shifts the ground state's band edges by PBEsol's or r²SCAN's harmonic phonons, corrected for long polar waves. Thermal expansion comes from a learned potential, which relaxes the crystal itself, and its effect from the ground state's method. Anharmonicity, spin–orbit coupling and excitons are omitted. PBE's zero-point shifts mostly lie within 25% of measured ones (Miglio and others, 2020), and slopes are usually too gentle. A run that names no functional takes r²SCAN where the tool allows that for the crystal, and otherwise PBEsol. In our tests on 15 crystals, r²SCAN's zero-point shifts were 40% over measured ones at the median. PBEsol's shifts are ABINIT's or Quantum ESPRESSO 7.5's, with our own pseudopotentials. r²SCAN's are VASP's, from displaced supercells. Our scripts join the sums and work out α, the expansion, supercells' force constants and, outside ABINIT, the longest waves."}, "caution": "Some of these results are doubtful; see the notes after them.", "structure": {"cell": {"a": 3.674, "c": 5.86}, "sites": [["Zr", "1a", 0, 0, 0], ["S", "2d", "1/3", "2/3", 0.2462]], "relaxed_in": "r²SCAN+rVV10", "starting_structure": "a calculated one from the Materials Project"}, "values": {"zero-point_shift_of_the_gap_with_r²SCAN's_phonons_in_meV": null, "shift_of_the_gap_at_300_K_from_the_static_crystal's_with_r²SCAN's_phonons_in_meV": null, "change_of_the_gap_with_temperature_near_300_K_with_r²SCAN's_phonons_in_meV/K": null, "change_of_the_gap_with_temperature_near_300_K_at_a_fixed_lattice_with_r²SCAN's_phonons_in_meV/K": -0.134, "zero-point_shift_of_the_gap_at_a_fixed_lattice_with_r²SCAN's_phonons_in_meV": -120, "shift_of_the_gap_at_300_K_at_a_fixed_lattice_with_r²SCAN's_phonons_in_meV": -128, "band_gap_at_300_K_with_r²SCAN's_phonons_in_eV": null, "Fröhlich_coupling_α_of_the_more_strongly_coupled_carrier_with_r²SCAN's_phonons": 1.7}, "notes_on_the_results": {"notes": ["The gap with temperature, by the non-adiabatic theory of Allen, Heine and Cardona in VASP, with r²SCAN's electrons and harmonic phonons in the ground state's own cell. Between the ground state's band edges this calculation has a gap of 1.19 eV.", "At a fixed lattice, zero-point motion moves the valence edge (at a point near k = (0.06, 0.03, 0)) by +65 meV and the conduction edge (at L) by −55, and so the gap by −120. At 300 K these are +68, −59 and −128 meV.", "For comparison, the long-range field of polar phonons alone would bind a hole by 69 meV (α = 1.7, with ⟨√m⟩² = 1.2 electron masses), and an electron by 56 meV (α = 1.5, with ⟨√m⟩² = 0.85 electron masses). That is Fröhlich's αħω, with ε∞ = 8.1, ε₀ = 29.1 and a mean polar phonon of 39 meV. The Born charges and ε∞ are by perturbation theory in our DFT code, with r²SCAN.", "The phonons' mean energy is 27 meV. The atoms' root mean square displacements along one axis at 0 and 300 K are, in pm: S 5.0 and 9.5; Zr 4.2 and 10.2.", "The thermal expansion is by the quasi-harmonic approximation to first order, in the learned potential PET-OMAD, on a structure that the potential relaxed and DFT didn't. Put on the ground state's own cell, it changes the volume by +0.33% at 0 K and +0.79% at 300 K, by which temperature it has changed a by +0.35% and c by +0.08%. In r²SCAN+rVV10 that moves the gap by +11 and +28 meV, with a slope of +0.079 meV/K near 300 K. That expansion may be far off, as the learned potential that gives it has no dispersion, which layers, chains and molecules need.", "At a fixed lattice, the gap changes by −0.134 meV/K near 300 K. With the expansion's +11 and +28 meV, its shifts at 0 and 300 K would be −108 and −99 meV, with a slope of −0.055 meV/K, but those totals count as no value.", "The phonons were calculated in one supercell, of 54 atoms and with one wave vector for its electrons, and interpolated to a mesh of 40×40×20, with a correction for longer polar waves. Halving that mesh moves the shifts at 0 and 300 K by 5 and 0 meV, and the slope by 0.03 meV/K. The sum's broadening, of 20 meV, makes the polar phonons' part of the slope a tenth or two too steep."]}, "run_times": {"this_calculation": ["Our DFT code, r²SCAN single point (3 atoms, 288 k-points): 2 s on 4 vCPUs (AMD EPYC).", "Our DFT code, r²SCAN DFPT permittivity and Born charges with their ground state (3 atoms, 288 k-points, 288-point k-mesh for the field's response in a reduced basis, 2,592-point k-mesh for the sum of the electric susceptibility): 66 s on 4 vCPUs (AMD EPYC).", "The learned potential PET-OMAD, relaxation, and quasi-harmonic phonons in supercells (3-atom unit cell): 50 s on 4 vCPUs (AMD EPYC).", "Our DFT code, r²SCAN+rVV10 single point, 4 runs (3 atoms, 700 k-points): 3 to 9 s each on 4 vCPUs, summing to 18 s.", "Our DFT code, r²SCAN+rVV10 single point with band energies, 5 runs (3 atoms, 144 k-points): from 2 s to 4 s (both of those: bands at 41 k-points) on 4 vCPUs, summing to 13 s."]}}